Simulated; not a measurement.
{"formula": "AlAs", "space_group": "P6_3/mmc", "property": "core-level binding energy in X-ray photoemission", "of": {"line": "Al 2p3/2"}, "method": {"name": "HSE06 without the valence electrons' spin–orbit coupling, with a core electron lifted to the Fermi level on one atom in a supercell of 48 atoms, and the valence electrons relaxed (ΔSCF)", "program": "dft", "known_error": "In our tests without moments, this calculation in HSE06 missed 25 measured lines of B to Ti by 0.45 eV on average, mostly on the low side."}, "notes": ["The energies are the calculation's own, with no measured line to set their scale. In the supercell, the DFT code's search for a lower state of the electrons was off. Satellites, vibrations and surfaces are left out.", "The remaining notes are on the crystal's structure and ground state.", "A real form can lie above another if it is made at high pressure or temperature. DFT can also misrank two forms, as r²SCAN puts rutile above anatase, and hcp Co above bcc."], "structure": {"cell": {"a": 3.761, "c": 5.902}, "sites": [["Al", "2a", 0, 0, 0], ["As", "2c", "1/3", "2/3", 0.25]], "relaxed_in": "r²SCAN", "starting_structure": "a calculated one from the Materials Project"}, "values": {"binding_energy_from_the_fermi_level_eV": 73.32, "counted_from": "the Fermi level"}, "ground_state": {"method": "r²SCAN", "program": "dft", "energy_above_hull_meV_per_atom": 318, "magnetic_order": "none"}, "notes_on_the_results": {"notes": ["The same calculation in plain r²SCAN gives 74.88 eV. Part of that difference is the core's own, and alike in all of the element's crystals.", "The remaining notes are on the crystal's structure and ground state.", "The crystal lies 318 meV per atom above another structure of this formula, a measured one (COD 1540257) in space group F-43m."]}, "run_times": {"this_property": ["HSE06 single point (4 atoms, 432 k-points): 21 s on 16 vCPUs (Intel Xeon).", "HSE06 ΔSCF core-level binding energy from a ground state and a spin-polarised core-hole run (48 atoms, 36 k-points): 75 min on 32 vCPUs (Intel Xeon).", "r²SCAN single point (4 atoms, 432 k-points): 9 s on 4 vCPUs (Intel Xeon).", "r²SCAN ΔSCF core-level binding energy from a ground state and a spin-polarised core-hole run (48 atoms, 36 k-points): 3.2 min on 16 vCPUs (Intel Xeon).", "Together these used 41 vCPU-hours."]}}